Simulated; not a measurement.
{"material": "amorphous SiO₂/largely crystalline HfO₂ with an oxide layer of 50% Sn and 50% Sr", "family": "dipole layers between amorphous silica and largely crystalline hafnia", "design": {"dopant": "Sr", "codopant": "Sn", "share": 50}, "added_cations_1e14_per_cm2": {"Sn": 3.63, "Sr": 3.63}, "method": "Learned potentials made this structure. NEP89 quenched the two films, and PET-MAD relaxed them, and then, with every mass set to 25 u, melted the middle of the stack at 5000 K, held it at 3200 K for 4.5 ps, cooled it to 1400 K in 9 ps and then to 100 K, and relaxed it. r²SCAN at 500 eV (PAW, Γ point, dipole correction) then relaxed it for up to 12 steps, towards 0.12 eV/Å. Atoms tagged 0 stayed where the potentials put them, and those tagged 2 moved as one body. The undoped stacks' and crystalline oxides' values were calculated beforehand in the DFT code, with the same PAW files. A threshold shift is the vacuum step of a blank, which is the same stack with a layer of HfO₂, less this stack's.", "check_against_measurements": "This method missed its check: for six elements, differences between mean shifts were 0.32 V off, where 0.25 was allowed and predicting no change gives 0.44. That supports a large change's direction, and not its size. The other quantities are unchecked. No measured shift was compared for Sn. Measured with Sr alone, in other stacks: the most negative of five caps of unknown dose (Kirsch et al., Applied Physics Letters, 2008), whose shifts were 0.25 to 0.6 V in size (Sivasubramani et al., VLSI Symposium 2007).", "limits": "There is no silicon channel, gate metal or fixed charge, and the layer was put at the interface by hand. The potentials have no explicit long-range electrostatics. PET-MAD's energies favour large dipoles more than r²SCAN's do, so it probably exaggerates differences between layers. The slab's free faces can set its gap. The melt's height is fixed by an assumed volume for each oxide, which the added thickness mostly repeats.", "note": "This is one small glass. Its step scatters from glass to glass by 0.6 to 1.2 V, depending on the layer, so only the mean of many is a prediction. A state's shares are as the DFT code divides it among the atoms, and another division would give other shares.", "zero_of_the_shifts": "The blank only adds HfO₂ to HfO₂, which should shift nothing, yet its vacuum step lies 0.26 ± 0.05 V from that of the stack with no layer, for an unknown cause. So the zero of these shifts is unsure by about that much, and those from the blank were mostly more negative than the measured ones.", "threshold_shift_of_all_cells_V": {"mean": -0.624, "standard_error": 0.077, "cells": 123, "mean_from_the_stack_with_no_layer": -0.378}, "r2SCAN": {"vacuum_step_hafnia_less_silica_eV": -0.027, "slab_gap_eV": 2.096, "highest_filled_state_shares": {"O": 0.95, "Si": 0.0, "Hf": 0.05, "Sn": 0.0, "Sr": 0.0}, "lowest_empty_state_shares": {"O": 0.57, "Si": 0.03, "Hf": 0.01, "Sn": 0.37, "Sr": 0.01}, "threshold_shift_V": -1.795, "largest_force_left_eV_per_angstrom": 0.046, "dopants": {"Sn": {"effective_coordination_number": 4.41, "oxygen_bond_angstrom": 1.993, "share_of_its_oxygens_on_Si": 0.53, "share_of_its_oxygens_on_Hf": 0.35}, "Sr": {"effective_coordination_number": 5.04, "oxygen_bond_angstrom": 2.557, "share_of_its_oxygens_on_Si": 0.31, "share_of_its_oxygens_on_Hf": 0.69}}, "Si_O_Si_bridges": 43, "oxygens_on_one_Si": 10, "O_O_bonds": 0}, "structure_from_the_learned_potentials": {"cell_angstrom": [10.5, 10.5, 29.0], "elements": "O O Si O O O O O O Si Si Si Si O O Si O Si O O O Si Si O O Si O O Si O O O O Si O Si Si O O Si O O O O O O O O Si O O O Si O O O O Si Si Si Si O Si Si O O O O O Si O O Hf O O Hf O Hf Hf O O O Hf Hf O O Hf O Hf O Hf O O O Hf O Hf O O O O O Hf O O O O O O O O O O O O O O O O Hf O O Hf Hf O O O Hf O O Hf Hf O O O Hf O O Hf Hf O Hf Hf Hf O Sn O O Sn Sr O O Sn Sr O O Sn O O O Sr O O Sr", "tags": "11001001010010001110111011101010100111100110100101100101011000010011101021212121212121112222221211111221222211121111211111121122221122221221212211111111111111111111", "positions_angstrom": [[1.67, 4.248, 14.982], [4.387, 8.747, 9.777], [0.344, 5.976, 6.132], [9.718, 9.804, 5.32], [5.846, 2.693, 10.618], [4.152, 6.838, 7.818], [7.251, 0.693, 5.204], [8.013, 4.896, 11.533], [0.529, 8.757, 7.439], [6.846, 8.93, 10.903], [0.458, 9.596, 8.811], [3.5, 6.407, 6.391], [2.801, 5.3, 11.08], [6.832, 5.11, 6.682], [0.654, 3.058, 7.863], [5.507, 4.121, 6.55], [6.922, 10.042, 9.722], [9.639, 8.302, 11.15], [8.256, 5.505, 9.1], [6.113, 8.684, 7.824], [2.094, 2.048, 10.028], [5.14, 3.86, 9.698], [7.328, 5.809, 10.382], [4.323, 5.068, 5.934], [0.339, 8.761, 12.157], [1.658, 9.451, 11.516], [3.746, 6.611, 10.98], [5.189, 3.599, 8.058], [0.685, 2.156, 9.201], [5.562, 2.706, 5.678], [7.143, 7.431, 10.347], [8.28, 10.356, 7.408], [6.654, 0.541, 12.017], [6.818, 10.139, 8.091], [4.544, 0.043, 5.288], [2.506, 1.715, 11.56], [5.577, 1.772, 11.946], [5.589, 8.583, 11.935], [9.683, 9.104, 9.73], [5.759, 1.071, 5.841], [3.595, 9.379, 7.438], [1.341, 5.226, 10.431], [5.878, 5.255, 9.999], [9.48, 6.137, 7.061], [4.05, 1.246, 11.719], [8.721, 3.647, 7.412], [3.735, 7.748, 5.429], [1.668, 9.267, 9.9], [0.486, 8.895, 5.804], [10.109, 2.832, 10.238], [9.688, 6.745, 11.09], [1.92, 6.02, 6.609], [4.563, 8.34, 8.242], [6.358, 2.492, 16.138], [1.916, 9.595, 5.36], [3.683, 4.106, 10.398], [0.292, 7.362, 5.235], [4.174, 8.124, 11.24], [6.542, 1.796, 14.728], [8.717, 0.44, 5.936], [3.476, 9.358, 5.81], [0.119, 4.393, 5.653], [10.071, 3.192, 6.647], [1.594, 4.127, 13.402], [9.642, 1.796, 5.934], [0.574, 0.648, 8.435], [2.991, 8.771, 12.135], [1.562, 0.47, 11.992], [5.652, 2.453, 13.472], [8.234, 5.179, 7.549], [8.251, 9.05, 11.866], [5.866, 0.78, 7.438], [6.652, 5.933, 22.269], [8.359, 5.752, 18.18], [4.903, 7.047, 21.978], [6.558, 6.888, 18.368], [6.651, 4.56, 23.741], [4.887, 4.289, 19.698], [1.405, 3.27, 23.369], [6.639, 7.339, 16.21], [3.154, 4.561, 23.74], [6.733, 8.386, 19.753], [8.404, 8.52, 23.365], [3.188, 1.702, 18.5], [1.406, 9.775, 21.782], [8.606, 8.311, 17.901], [8.405, 4.314, 19.624], [10.097, 3.153, 19.914], [3.152, 5.933, 22.266], [3.153, 9.81, 23.741], [10.153, 0.687, 22.265], [10.153, 4.563, 23.742], [3.153, 2.12, 23.796], [6.653, 7.37, 23.794], [1.406, 9.433, 19.647], [1.405, 4.524, 21.785], [10.221, 6.872, 18.434], [10.125, 8.37, 19.878], [6.643, 0.436, 20.095], [4.793, 2.923, 18.142], [4.864, 8.132, 18.121], [8.401, 4.525, 21.786], [8.404, 3.269, 23.369], [1.361, 5.547, 18.156], [10.153, 2.121, 23.793], [3.152, 7.369, 23.792], [4.903, 1.798, 21.978], [10.153, 7.372, 23.793], [6.618, 5.665, 20.118], [4.98, 0.354, 18.087], [6.282, 0.136, 14.772], [8.402, 9.774, 21.781], [9.977, 6.658, 16.108], [10.16, 0.421, 20.06], [3.172, 0.398, 20.099], [3.137, 8.397, 19.844], [8.403, 7.049, 21.977], [3.177, 5.657, 20.068], [6.698, 3.138, 19.748], [6.643, 1.778, 18.249], [10.15, 5.668, 20.114], [8.326, 0.5, 18.143], [10.102, 1.723, 18.416], [6.653, 0.684, 22.268], [3.146, 1.699, 16.359], [1.417, 2.789, 18.23], [10.152, 9.813, 23.735], [1.404, 8.52, 23.365], [4.903, 9.771, 21.784], [1.405, 1.801, 21.978], [8.403, 9.61, 19.627], [1.409, 4.231, 19.695], [4.904, 4.522, 21.783], [6.654, 2.12, 23.794], [6.654, 9.811, 23.74], [4.904, 8.517, 23.367], [3.161, 3.136, 20.003], [8.403, 1.8, 21.977], [3.153, 0.684, 22.269], [3.104, 6.898, 18.283], [1.403, 7.05, 21.976], [4.927, 9.536, 19.652], [10.152, 5.935, 22.269], [4.904, 3.268, 23.367], [1.441, 0.26, 18.073], [8.474, 7.916, 15.955], [2.165, 2.776, 12.718], [10.393, 1.591, 16.252], [1.557, 0.6, 16.024], [3.996, 4.119, 16.063], [2.578, 5.272, 12.731], [9.008, 9.172, 14.541], [7.869, 10.386, 13.499], [9.642, 3.769, 15.559], [2.183, 9.489, 15.206], [8.528, 3.016, 17.921], [9.985, 4.712, 11.069], [0.027, 4.367, 12.988], [1.368, 8.069, 18.048], [4.962, 5.562, 18.106], [1.543, 7.181, 14.848], [3.315, 6.775, 16.288], [8.128, 1.774, 14.191], [4.613, 9.075, 15.933]]}, "structure_after_r2SCAN": {"cell_angstrom": [10.5, 10.5, 29.0], "elements": "O O Si O O O O O O Si Si Si Si O O Si O Si O O O Si Si O O Si O O Si O O O O Si O Si Si O O Si O O O O O O O O Si O O O Si O O O O Si Si Si Si O Si Si O O O O O Si O O Hf O O Hf O Hf Hf O O O Hf Hf O O Hf O Hf O Hf O O O Hf O Hf O O O O O Hf O O O O O O O O O O O O O O O O Hf O O Hf Hf O O O Hf O O Hf Hf O O O Hf O O Hf Hf O Hf Hf Hf O Sn O O Sn Sr O O Sn Sr O O Sn O O O Sr O O Sr", "tags": "11001001010010001110111011101010100111100110100101100101011000010011101021212121212121112222221211111221222211121111211111121122221122221221212211111111111111111111", "positions_angstrom": [[1.63, 4.38, 14.853], [4.387, 8.79, 9.764], [0.344, 5.976, 6.132], [9.718, 9.804, 5.32], [5.814, 2.648, 10.509], [4.152, 6.838, 7.818], [7.251, 0.693, 5.204], [7.977, 4.92, 11.504], [0.529, 8.757, 7.439], [6.796, 8.977, 10.925], [0.458, 9.596, 8.811], [3.5, 6.407, 6.391], [2.732, 5.31, 10.931], [6.832, 5.11, 6.682], [0.654, 3.058, 7.863], [5.507, 4.121, 6.55], [6.919, 10.053, 9.703], [9.601, 8.304, 11.12], [8.23, 5.527, 9.09], [6.113, 8.684, 7.824], [2.043, 2.08, 10.026], [5.12, 3.869, 9.674], [7.29, 5.851, 10.371], [4.323, 5.068, 5.934], [0.316, 8.73, 12.126], [1.631, 9.438, 11.505], [3.659, 6.635, 10.828], [5.189, 3.599, 8.058], [0.648, 2.152, 9.194], [5.562, 2.706, 5.678], [7.099, 7.467, 10.333], [8.28, 10.356, 7.408], [6.566, 0.443, 11.929], [6.818, 10.139, 8.091], [4.544, 0.043, 5.288], [2.467, 1.701, 11.539], [5.523, 1.713, 11.81], [5.539, 8.529, 11.933], [9.673, 9.12, 9.709], [5.759, 1.071, 5.841], [3.595, 9.379, 7.438], [1.274, 5.211, 10.267], [5.85, 5.263, 9.992], [9.48, 6.137, 7.061], [3.999, 1.184, 11.607], [8.721, 3.647, 7.412], [3.735, 7.748, 5.429], [1.662, 9.25, 9.886], [0.486, 8.895, 5.804], [10.032, 2.817, 10.187], [9.655, 6.748, 11.041], [1.92, 6.02, 6.609], [4.563, 8.34, 8.242], [6.397, 2.761, 15.848], [1.916, 9.595, 5.36], [3.646, 4.111, 10.313], [0.292, 7.362, 5.235], [4.138, 8.111, 11.198], [6.558, 1.963, 14.505], [8.717, 0.44, 5.936], [3.476, 9.358, 5.81], [0.119, 4.393, 5.653], [10.071, 3.192, 6.647], [1.566, 4.153, 13.297], [9.642, 1.796, 5.934], [0.574, 0.648, 8.435], [2.962, 8.747, 12.111], [1.505, 0.463, 11.948], [5.598, 2.496, 13.258], [8.234, 5.179, 7.549], [8.233, 9.059, 11.834], [5.866, 0.78, 7.438], [6.638, 6.092, 21.889], [8.338, 5.894, 17.795], [4.889, 7.206, 21.598], [6.529, 7.035, 18.023], [6.636, 4.719, 23.361], [4.867, 4.439, 19.334], [1.39, 3.428, 22.989], [6.598, 7.456, 15.828], [3.139, 4.719, 23.36], [6.719, 8.548, 19.387], [8.389, 8.679, 22.984], [3.172, 1.858, 18.129], [1.391, 9.934, 21.402], [8.583, 8.451, 17.547], [8.397, 4.465, 19.263], [10.09, 3.297, 19.555], [3.137, 6.092, 21.886], [3.138, 9.969, 23.361], [10.139, 0.846, 21.885], [10.138, 4.722, 23.361], [3.139, 2.278, 23.415], [6.639, 7.528, 23.414], [1.388, 9.591, 19.272], [1.39, 4.683, 21.405], [10.21, 7.024, 18.08], [10.116, 8.518, 19.51], [6.622, 0.599, 19.714], [4.784, 3.067, 17.797], [4.854, 8.284, 17.762], [8.387, 4.684, 21.406], [8.389, 3.428, 22.988], [1.345, 5.706, 17.786], [10.139, 2.28, 23.413], [3.138, 7.528, 23.411], [4.889, 1.957, 21.598], [10.139, 7.531, 23.412], [6.6, 5.827, 19.737], [4.968, 0.504, 17.712], [6.373, 0.307, 14.665], [8.387, 9.933, 21.401], [9.938, 6.742, 15.758], [10.161, 0.563, 19.679], [3.153, 0.551, 19.717], [3.114, 8.552, 19.46], [8.388, 7.208, 21.597], [3.165, 5.814, 19.687], [6.687, 3.3, 19.406], [6.633, 1.925, 17.939], [10.128, 5.817, 19.733], [8.313, 0.645, 17.782], [10.095, 1.864, 18.06], [6.638, 0.843, 21.888], [3.15, 1.85, 15.989], [1.396, 2.947, 17.852], [10.138, 9.972, 23.354], [1.39, 8.678, 22.985], [4.888, 9.93, 21.404], [1.39, 1.96, 21.598], [8.392, 9.754, 19.26], [1.391, 4.379, 19.321], [4.89, 4.681, 21.403], [6.639, 2.278, 23.414], [6.639, 9.969, 23.36], [4.889, 8.676, 22.987], [3.138, 3.29, 19.63], [8.388, 1.959, 21.597], [3.138, 0.843, 21.889], [3.09, 7.058, 17.933], [1.388, 7.208, 21.596], [4.908, 9.697, 19.28], [10.138, 6.094, 21.889], [4.89, 3.427, 22.987], [1.436, 0.413, 17.689], [8.439, 7.983, 15.637], [2.176, 2.762, 12.708], [10.358, 1.734, 15.885], [1.541, 0.781, 15.65], [4.014, 4.312, 15.754], [2.522, 5.277, 12.566], [9.099, 9.368, 14.412], [7.949, 10.545, 13.393], [9.601, 4.01, 15.401], [2.172, 9.679, 14.819], [8.524, 3.162, 17.586], [9.931, 4.709, 10.98], [0.005, 4.331, 12.852], [1.346, 8.227, 17.651], [4.942, 5.71, 17.736], [1.5, 7.359, 14.617], [3.335, 6.937, 15.933], [8.114, 1.975, 13.874], [4.586, 9.236, 15.58]]}, "run_times": ["melt and quench of 2 cells with the learned potential PET-MAD, 64 runs (164 atoms): 2,154 to 6,388 s each on 4 vCPUs (AMD EPYC, Intel Xeon).", "r²SCAN relaxation, 127 runs (164 atoms): 113 to 1,072 s each on 16 vCPUs (AMD EPYC, Intel Xeon).", "HSE06 single point, 3 runs (164 atoms): 432 to 1,224 s each on 16 vCPUs (AMD EPYC, Intel Xeon)."]}